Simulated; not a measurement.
{"formula": "C15H13ClN4O2", "space_group": "P-1", "property": "refractive index and optical absorption", "method": {"name": "r²SCAN+rVV10 by independent particles, moved to HSE06's gap, without excitons, local fields, phonons or spin–orbit coupling", "program": "dft", "known_error": "In our tests on three crystals of molecules or rare-gas atoms the refractive index was 6 to 9% too high, partly because their relaxed cells are denser than the measured ones."}, "notes": ["Local fields, which are strong in a molecule or a molecular ion, would lower the index most along its bonds, and can halve the birefringence, though they hardly changed a carbonate's.", "The onsets rest on HSE06's gap, which is too narrow in such crystals, and leave out excitons, which lower a real edge and so take back much of that error, or reverse it. In our two tests, that gap lay 0.3 and 0.4 eV above the measured edge of absorption.", "Coordinates of k are in the reciprocal axes of the conventional cell.", "The remaining notes are on the crystal's structure and ground state.", "In a crystal of molecules, the gap in r²SCAN+rVV10 was typically 35 to 45% narrower than by G₀W₀ in our tests."], "values": {"refractive_index_at_long_wavelengths": 1.81, "electronic_permittivity": 3.29, "refractive_index_at_589_nm": 1.89, "refractive_index_at_589_nm_by_polarisation": {"at 46° from c": 1.57, "another way at 46° from c": 2.01, "at 30° from a": 2.07}, "birefringence_at_long_wavelengths": 0.407, "birefringence_at_589_nm": 0.499, "abbe_number": 12, "onset_of_direct_absorption_at_1_per_μm_eV": 3.4, "onset_above_band_gap_eV": 0.02, "onset_of_direct_absorption_at_10_per_μm_eV": 3.57, "direct_absorption_at_589_nm_per_μm": 0, "efficiency_of_an_ideal_solar_cell_0.5_μm_thick_by_direct_absorption_percent": 1.6}, "structure": {"cell": {"a": 6.639, "b": 10.067, "c": 11.047, "alpha": 90.99, "beta": 84.62, "gamma": 79.23}, "sites": [["C", "2i", -0.0072, 0.3819, 0.3116], ["C", "2i", 0.0388, 0.5084, 0.7749], ["C", "2i", 0.0798, 0.8297, 0.6018], ["C", "2i", 0.0844, 0.296, 0.9324], ["C", "2i", 0.1258, 0.7191, 0.6811], ["C", "2i", 0.111, 0.6282, 0.0763], ["C", "2i", 0.1328, 0.5223, 0.1553], ["C", "2i", 0.1513, 0.3771, 0.3883], ["C", "2i", 0.2346, 0.434, 0.7889], ["C", "2i", 0.2059, 0.2639, 0.4619], ["C", "2i", 0.2578, 0.3276, 0.8676], ["C", "2i", 0.2596, 0.8938, 0.2373], ["C", "2i", 0.255, 0.4855, 0.4], ["C", "2i", 0.2884, 0.7221, 0.754], ["C", "2i", 0.4074, 0.9907, 0.2416], ["H", "2i", 0.1294, 0.08, 0.5098], ["H", "2i", 0.1243, 0.9245, 0.3026], ["H", "2i", 0.207, 0.8904, 0.1467], ["H", "2i", 0.2428, 0.6518, 0.0214], ["H", "2i", 0.2837, 0.4603, 0.1609], ["H", "2i", 0.3691, 0.4561, 0.7358], ["H", "2i", 0.3323, 0.7914, 0.2586], ["H", "2i", 0.3307, 0.0942, 0.2264], ["H", "2i", 0.4084, 0.2689, 0.8787], ["H", "2i", 0.4099, 0.1624, 0.5743], ["H", "2i", 0.4101, 0.9593, 0.6398], ["H", "2i", 0.454, 0.3202, 0.5289], ["H", "2i", 0.4641, 0.0353, 0.8299], ["O", "2i", 0.1772, 0.9238, 0.5906], ["O", "2i", 0.5162, 0.0144, 0.6413], ["N", "2i", 0.089, 0.167, 0.4625], ["N", "2i", 0.3402, 0.5735, 0.4175], ["N", "2i", 0.3628, 0.2495, 0.5282], ["N", "2i", 0.4238, 0.7251, 0.8125], ["Cl", "2i", 0.1132, 0.1584, 0.0251]], "relaxed_in": "r²SCAN+rVV10", "starting_structure": "a measured one from the Crystallography Open Database"}, "ground_state": {"method": "r²SCAN+rVV10", "program": "dft", "energy_above_hull_meV_per_atom": 257, "magnetic_order": "none"}, "notes_on_the_results": {"notes": ["Every transition is moved up by 0.67 eV, which makes the least direct gap 3.39 eV, as in HSE06. That is also its band gap, to within 0.02 eV.", "The transition across r²SCAN+rVV10's least direct gap, at the zone-boundary point k = (0, 0, 0.5), is forbidden or nearly so: its Kane energy 2|p|²/m is under 0.01 eV. The first transition at that point whose mean Kane energy is 1 eV or more lies 0.19 eV higher.", "Some polarisation reaches 1 per μm at 3.39 eV, and at 4.36 eV all of them do, a spread of 0.98 eV. The first polarisation lies at 32° from a and the last at 49° from c, 74° apart.", "Up to 10 eV, the mean ε₂, smoothed by 0.1 eV, has 6 peaks, of which the lowest in energy and the most prominent are 3.9 at 3.7 eV, 3.5 at 6.1 eV, 1.3 at 7.8 eV and 1.9 at 9.0 eV.", "The remaining notes are on the crystal's structure and ground state.", "Its volume ends 8% smaller than in the measured structure from which it began. The calculation leaves out thermal and zero-point expansion."]}, "run_times": {"this_property": ["HSE06 single point with band energies (70 atoms, 12 k-points, bands at 4 k-points): 34 s on 32 vCPUs (Intel Xeon).", "r²SCAN+rVV10 single point with independent-particle optics (70 atoms, 32 k-points, 284 bands, k·p interpolation between the k-points): 1.8 min on 16 vCPUs (Intel Xeon).", "r²SCAN+rVV10 single point with independent-particle optics (70 atoms, 32 k-points, 1 k-point for the optics, 99 empty bands): 2.1 min on 16 vCPUs (Intel Xeon).", "Together these used 81 vCPU-minutes."]}}